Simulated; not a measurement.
{"formula": "RbLi2Be2F7", "space_group": "P2_1/c", "property": "refractive index and optical absorption", "method": {"name": "r²SCAN by independent particles, moved to HSE06's gap, without excitons, local fields, phonons or spin–orbit coupling", "program": "dft", "known_error": "In our tests on 54 crystals with direct gaps over 1.2 eV, it missed the refractive index measured below the gap by 3% on average, while Abbe numbers were about a quarter too high, and absorption near the edge was often only half the measured."}, "notes": ["The onsets rest on HSE06's gap, which is too narrow in such halides, and leave out excitons, which lower a real edge and so take back part of that error. In our tests on five, that gap lay from 1.5 eV under the measured edge of absorption to 0.3 above it.", "The remaining notes are on the crystal's structure and ground state.", "The gap of a halide in r²SCAN is typically 25 to 35% too narrow, by our tests."], "values": {"refractive_index_at_long_wavelengths": 1.35, "electronic_permittivity": 1.82, "refractive_index_at_589_nm": 1.35, "birefringence_at_long_wavelengths": 0.001, "birefringence_at_589_nm": 0.001, "abbe_number": 130, "onset_of_direct_absorption_at_1_per_μm_eV": 10.01, "onset_above_band_gap_eV": 0.31, "onset_of_direct_absorption_at_10_per_μm_eV": 10.62, "direct_absorption_at_589_nm_per_μm": 0, "efficiency_of_an_ideal_solar_cell_0.5_μm_thick_by_direct_absorption_percent": 0.0}, "structure": {"cell": {"a": 12.227, "b": 4.906, "c": 9.965, "beta": 90.7}, "sites": [["Rb", "4e", 0.2495, 0.2351, 0.1423], ["Li", "4e", -0.0002, 0.196, 0.3447], ["Li", "4e", 0.498, 0.2114, 0.3537], ["Be", "4e", 0.1291, 0.6946, 0.4083], ["Be", "4e", 0.3638, 0.7361, 0.3945], ["F", "4e", 0.0351, 0.6696, 0.8262], ["F", "4e", 0.1242, 0.727, 0.0567], ["F", "4e", 0.1236, 0.1156, 0.8905], ["F", "4e", 0.2412, 0.6998, 0.8489], ["F", "4e", 0.3799, 0.0728, 0.8902], ["F", "4e", 0.3847, 0.6511, 0.0353], ["F", "4e", 0.4383, 0.6159, 0.7926]], "relaxed_in": "r²SCAN", "starting_structure": "a calculated one from the Materials Project"}, "ground_state": {"method": "r²SCAN", "program": "dft", "energy_above_hull_meV_per_atom": 0, "magnetic_order": "none"}, "notes_on_the_results": {"notes": ["Every transition is moved up by 1.39 eV, which makes the least direct gap 9.77 eV, as in HSE06. The band gap in HSE06 is 9.71 eV, and without phonons nothing is absorbed between the two.", "The transition across r²SCAN's least direct gap, at Γ, is forbidden or nearly so: its Kane energy 2|p|²/m is under 0.01 eV. The first transition at that point whose mean Kane energy is 1 eV or more lies 0.39 eV higher.", "Some polarisation reaches 1 per μm at 9.99 eV, and at 10.08 eV all of them do, a spread of 0.10 eV. The first polarisation lies along b and the last at 29° from a, 90° apart.", "Up to 17 eV, the mean ε₂, smoothed by 0.1 eV, has a peak of 1.3 at 13.5 eV."]}, "run_times": {"this_property": ["HSE06 single point with band energies (48 atoms, 8 k-points, bands at 5 k-points): 45 s on 16 vCPUs (Intel Xeon).", "r²SCAN single point with independent-particle optics (48 atoms, 36 k-points, 18-point k-mesh for the optics, 296 bands, k·p interpolation between the k-points): 36 s on 16 vCPUs (AMD EPYC).", "r²SCAN single point with independent-particle optics (48 atoms, 36 k-points, 1 k-point for the optics, 108 empty bands): 25 s on 16 vCPUs (AMD EPYC).", "Together these used 28 vCPU-minutes."]}}